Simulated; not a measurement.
{"formula": "Sc2Hf2N3", "space_group": "C2/m", "property": "plasma frequency and Fermi velocity", "method": {"name": "r²SCAN", "program": "The DFT code and BoltzTraP2 26.3.1", "known_error": "In our tests on 28 metals, its plasma frequencies missed the measured ones by 13% in the median and were mostly too high, most of all in the magnets Fe and FeSn, at 1.7 and 2.6 times the measured."}, "notes": ["BoltzTraP2 interpolated the bands from 1690 irreducible k-points. The sums over the Fermi surface are at 300 K, without spin–orbit coupling. The plasma frequency is Drude's, unscreened. All electrons are taken to have one mean free path λ, which isn't calculated. Correlations that make electrons heavier are left out."], "structure": {"cell": {"a": 10.665, "b": 3.219, "c": 5.502, "beta": 101.82}, "sites": [["Sc", "4i", 0.3743, 0, 0.1246], ["Hf", "4i", 0.1327, 0, 0.3621], ["N", "2a", 0, 0, 0], ["N", "4i", 0.2503, 0, 0.7507]], "relaxed_in": "r²SCAN", "starting_structure": "a calculated one from the Alexandria database"}, "values": {"plasma_frequency_eV": 3.04, "rms_fermi_velocity_1e5_m_per_s": 3.81, "resistivity_times_mean_free_path_1e-16_ohm_m2": 21.5, "lowest_plasma_frequency_eV": 2.93, "highest_plasma_frequency_eV": 3.21, "resistivity_times_mean_free_path_along_best_axis_1e-16_ohm_m2": 20.9, "resistivity_times_mean_free_path_along_worst_axis_1e-16_ohm_m2": 22.3}, "ground_state": {"method": "r²SCAN", "program": "dft", "energy_above_hull_meV_per_atom": 90, "magnetic_order": "none"}, "notes_on_the_results": {"notes": ["The plasma frequency is 3.21 eV along b, 2.99 at 5° from the normal to the ab plane and 2.93 at 5° from a, with a root mean square of 3.04. On their own k-mesh, these sums have 0.32 states per eV and atom at the Fermi level.", "The resistivity times λ is 20.9 × 10⁻¹⁶ Ω m² along b, 21.1 at 12° from [10−1] and 22.3 at 24° from [101], with a harmonic mean of 21.5.", "The remaining notes are on the crystal's structure and ground state.", "Another structure of this formula, one from Alexandria in space group C2/m too but with its atoms arranged differently, lies 20 meV per atom below the crystal."]}, "run_times": {"this_property": ["r²SCAN single point with band energies, 5 runs (7 atoms, 432 k-points): from 9 s (bands at 320 k-points) to 21 s (bands at 1,690 k-points) on 16 vCPUs (AMD EPYC), summing to 74 s.", "BoltzTraP2, band interpolation and Boltzmann transport, 3 runs (7 atoms): from 4 s (3 bands, 257 irreducible k-points) to 14 s (4 bands, 1,690 irreducible k-points) on 4 vCPUs (Intel Xeon), summing to 22 s.", "Together these used 21 vCPU-minutes."]}}